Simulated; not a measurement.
{"formula": "Si0.733Tc0.267C", "space_group": "F-43m", "property": "random alloy", "of": {"alloy": "Si1-xTcxC", "x": 0.267}, "method": {"name": "r²SCAN on a special quasirandom cell of 60 atoms, at 0 K and without the entropy of mixing", "program": "The DFT code, and icet 4.0 for the arrangement", "known_error": "We have no test on such alloys, and in our tests on eight alloys of two metals, the mixing energy missed the measured or fitted one by 17 meV per atom on average, and by 48 in Cu–Au."}, "notes": ["The cell's spins were started in the ferromagnetic order that was found for TcC. No other start was tried, so a lower state may exist, and a real alloy's spins may be disordered. The mixing energy is taken from each end member's own lowest state, which for SiC has no moments.", "In our tests on metals, r²SCAN made strong magnets' moments 14% too large on average, and gave moments to many that have no magnetic order, which can also shift a mixing energy.", "The distances are means over each shared site's 4 nearest atoms.", "Technetium has no stable isotope, so this crystal is radioactive."], "structure": {"cell": {"a": 4.438}, "sites": [[{"Si": 0.733, "Tc": 0.267}, "4a", 0, 0, 0], ["C", "4c", 0.25, 0.25, 0.25]], "relaxed_in": "r²SCAN", "starting_structure": "one between the relaxed SiC and TcC, both begun in the structure of SiC, which is a measured one from the Crystallography Open Database"}, "values": {"mixing_energy_meV_per_atom": 200.8, "interaction_parameter_eV_per_shared_site": 2.054, "formation_energy_eV_per_atom": 0.096, "net_spin_moment_μB_per_atom": 0.06, "mean_sizes_of_spin_moments_in_atomic_spheres_μB": {"Tc": 0.34}, "density_g_per_cm3": 4.46, "volume_Å3_per_atom": 10.93, "volume_above_vegards_law_percent": 1.1, "mean_nearest_neighbour_distances_Å": {"Si–C": 1.89, "Tc–C": 2.04}}, "ground_state": {"method": "r²SCAN", "program": "dft", "energy_above_hull_meV_per_atom": 385}, "notes_on_the_results": {"notes": ["The cell has no gap in r²SCAN, so HSE06 wasn't run.", "Among measured and predicted phases the hull is of Tc4Si7 (Cm), C and SiC (P6_3mc), and lies 184 meV per atom below the end members in this structure, from which the mixing energy is taken.", "The mixing energy takes the end members on the cell's own k-points, and would be 200.8 meV per atom with them on their usual meshes. In our tests on small cells of metals, the k-points left errors of up to 4 meV per atom in the mixing energy.", "Of its spins, 1 of the 4 on Tc ended against the net moment, and 1 of the 4 on Tc had turned over.", "The structure is the supercell's average, in SiC's symmetry, and the atoms lie up to 0.36 Å from its sites. A learned potential took the relaxation's first steps, and DFT finished it.", "The formation energy is relative to hcp Tc, diamond Si and graphite."]}, "run_times": {"this_property": ["r²SCAN single point, 2 runs (2 atoms): 6 s (12×12×12 k-mesh) and 9 s (432 k-points, spin-polarised) on 4 vCPUs (Intel Xeon).", "r²SCAN relaxation (2 atoms, 432 k-points, 4 steps): 5 s on 4 vCPUs (Intel Xeon).", "r²SCAN single point with band energies, 4 runs (2 atoms, 432 k-points): from 3 s (bands at 4 k-points) to 6 s (bands at 23 k-points) on 4 vCPUs (Intel Xeon), summing to 19 s.", "The learned potential PET-MAD, first guess at the structure, which DFT may not use (2 atoms): 10 s on 4 vCPUs (AMD EPYC).", "r²SCAN single point, 15 runs: from 3 s (2 atoms, 13×13×13 k-mesh, light settings) to 79 s (2 atoms, 4,500 k-points, spin-polarised) on 4 vCPUs, summing to 2.9 min.", "r²SCAN single point, 2 runs (spin-polarised): 9 s (8 atoms, 1,024 k-points, light settings) and 8.6 min (60 atoms, 150 k-points) on 16 vCPUs (Intel Xeon).", "r²SCAN relaxation, 6 runs: from 5 s (2 atoms, 11×11×11 k-mesh, spin-polarised, 2 steps) to 31 s (4 atoms, 768 k-points, spin-polarised, 5 steps) on 4 vCPUs, summing to 85 s.", "r²SCAN relaxation, 5 runs: from 10 s (8 atoms, 512 k-points, 5 steps) to 4.4 min (60 atoms, 64 k-points, spin-polarised, 4 steps) on 16 vCPUs (Intel Xeon), summing to 5.6 min.", "r²SCAN single point with band energies, 2 runs (2 atoms, 20×20×20 k-mesh, spin-polarised): 15 s (bands at 22 k-points) and 30 s (bands at 256 k-points) on 4 vCPUs (Intel Xeon).", "The learned potential PET-OMat, relaxations of the shaken end members, with the choice of their supercell (60 atoms): 57 s on 4 vCPUs (Intel Xeon).", "icet and the learned potential PET-OMat, search for a special quasirandom structure, and its relaxation to start DFT from (60 atoms): 17 s on 4 vCPUs (Intel Xeon).", "r²SCAN relaxation, unconverged, 2 runs (60 atoms, 64 k-points, spin-polarised, 6 steps): 11 to 14 min each on 16 vCPUs (Intel Xeon).", "Together these used 11 vCPU-hours.", "Its runs, timed or not, include those on its pure end members."]}}